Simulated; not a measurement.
{"formula": "In2TeSe2", "space_group": "I4_1md", "property": "point defect", "of": {"defect": "interstitial H"}, "method": {"name": "r²SCAN+rVV10 supercell at one k-point, searched from several starting structures in PBEsol, corrected for its size, and set against HSE06's band edges", "program": "VASP 6.6.1, with our DFT code for the band edges and the permittivity, and pydefect 0.10.1 for the correction", "known_error": "Hydrogen's levels were 0.07 eV from measured ones on average in eight semiconductors; formation energies were 0.5 eV off for Schottky and Frenkel pairs, nearly all in halides, and a like calculation of neutral oxygen vacancies was 0.8 eV off."}, "notes": ["Charges from +1 to −1 were calculated, in a supercell of 50 atoms whose images lie 11.4 Å apart. There, at one mean-value k-point, away from Γ, VASP relaxed eleven defect structures with PBEsol, and then, with r²SCAN+rVV10, the best at each charge that the defect held. A relaxation stops, often at its first step in the second functional, once it is predicted to gain under 4 meV more in the first or 8 meV in the second, and that gain is counted. One that runs out of steps may have up to 50 meV left. The size correction (after Kumagai and Oba) uses a static permittivity of 7.5 to 9.4 by axis.", "H₂ is taken as no richer than at 1000 K and 1 bar, and all else is at 0 K.", "Only its likeliest places were calculated, so a lower one may have been missed. Only the nearest neighbours are listed, so longer bonds may be left out.", "The remaining notes are on the crystal's structure and ground state.", "The gap in r²SCAN+rVV10 is typically 20 to 30% too narrow, by our tests.", "With spin–orbit coupling a gap in r²SCAN+rVV10 is usually too narrow, so it needn't be nearer the real one than the gap without."], "caution": "Some of these results are doubtful; see the notes after them.", "structure": {"cell": {"a": 7.698, "c": 11.441}, "sites": [["In", "8b", 0, 0.2301, 0], ["Te", "4a", 0, 0, 0.5944], ["Se", "8b", 0, 0.2458, 0.2265]], "relaxed_in": "r²SCAN+rVV10", "starting_structure": "a calculated one, made by putting other elements into a structure from the Materials Project or the Crystallography Open Database and relaxing it with the learned potential PET-OMat"}, "values": {"host_band_gap_eV": 2.2, "stable_charges": [1, -1], "further_charges_may_be_stable": true, "transition_levels": [{"charges": "+1/-1", "above_valence_band_eV": 1.53, "below_conduction_band_eV": 0.67}], "formation_energy_with_fermi_level_at_valence_band_top_eV": {"+1": 0.37, "-1": 3.44}, "formation_energy_with_fermi_level_in_mid_gap_eV": 1.47, "growth_for_these_energies": {"favours_the_defect": "most", "chemical_potentials_from_elements_at_0_K_eV": {"H": -0.71}, "in_equilibrium_with": ["H₂ gas at 1000 K and 1 bar"]}}, "ground_state": {"method": "r²SCAN+rVV10", "program": "our DFT code", "energy_above_hull_meV_per_atom": 9, "magnetic_order": "none"}, "notes_on_the_results": {"notes": ["Aligned by the mean electrostatic potential, HSE06's valence-band top lies 0.25 eV below r²SCAN+rVV10's, and its conduction-band bottom 0.20 eV above r²SCAN+rVV10's, whose gap is 1.76 eV with the supercell's settings. These values leave out spin–orbit coupling, which narrows the ground state's gap by 0.16 eV. Unless it is said below, a deep level stays put while those edges move, so its depth changes by that edge's shift.", "The level (+1/−1) takes more than one electron at once, but there the charge 0 lies 0.04 eV higher with its electron self-trapped (and its self-interaction taken out), so near that a negative U isn't shown.", "At a charge of +1, it has 1 Te at 1.68 Å. At a charge of −1, it has 1 In at 1.81 Å, and one Te atom has moved 1.0 Å away from it.", "The following capture's numbers are only for information, and aren't settled, since one of its two states is never stable. At a charge of 0 the defect can capture a hole from the valence-band top, which frees 1.57 eV. The atoms then move, by 8.9 amu^½ Å in mass-weighted distance, and give 0.71 eV to phonons, so the emission peaks at 0.86 eV. Of that relaxation, 0.09 eV is the correction for the cell's size, mostly for the ions' polarisation beyond it. The motion and its forces are only those within the cell. By the forces that set off that motion, the phonons' mean energy is 15 meV, and so the Huang–Rhys factor is 46. That makes the band 0.25 eV wide at half its height in the cold, and 0.46 eV at 300 K. The two states' parabolas cross 0.26 eV up, which is the classical barrier to capture without light. Any error in HSE06's gap passes into these energies. This capture is at the level (+1/0), 1.57 eV above the valence-band top and 0.63 eV below the conduction-band bottom. That isn't among the levels above, since the state at a charge of 0 misses being stable by 0.04 eV where it comes nearest. In that state the electron traps itself. 37% of its orbital is on one In, with 20% on one Te and 32% in all on three Se nearby. The In's 3 bonds to Se, of 2.57 to 2.61 Å, lengthen by 0.14 Å, and its bond to Te, of 2.89 Å, lengthens by 0.36 Å. The In moves 0.22 Å relative to those neighbours.", "With the Fermi level at the valence-band top, the formation energy is 1.94 eV at a charge of 0. By these runs that charge is never stable."]}, "run_times": {"this_property": ["Our DFT code, r²SCAN single point, 2 runs (10 atoms): 5 s (3×3×3 k-mesh) and 22 s (5×5×5 k-mesh) on 4 vCPUs.", "Our DFT code, r²SCAN single point with band energies (10 atoms, 3×3×3 k-mesh, bands at 42 k-points): 10 s on 16 vCPUs (Intel Xeon).", "Our DFT code, r²SCAN single point with band energies, 2 runs (10 atoms): 6 s (3×3×3 k-mesh, bands at 3 k-points) and 13 s (75 k-points, bands at 4 k-points) on 4 vCPUs.", "Our DFT code, HSE06 single point with band energies (10 atoms, 3×3×3 k-mesh, bands at 1 k-point): 40 s on 16 vCPUs (Intel Xeon).", "Our DFT code, r²SCAN DFPT Γ-point phonons, permittivity and Born charges with their ground state (10 atoms, 75 k-points, further k-points of its own for the field's response): 46 s on 16 vCPUs (AMD EPYC).", "pydefect, finite-size charge corrections, 16 runs: 2 to 3 s each on 4 vCPUs, summing to 40 s.", "Its runs, timed or not, include those on the perfect crystal, and any on an element, but not those behind its hull of competing phases."]}}